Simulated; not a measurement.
{"compound": "Si3O3Cl6", "formula": "Cl6O3Si3", "g_per_mol": 345.0, "smiles": "Cl[Si]1(Cl)O[Si](Cl)(Cl)O[Si](Cl)(Cl)O1", "crystal": "The start is a measured structure (at 130 K, Maclagan et al., 1998, doi:10.1039/a802753f; COD 7028092). As it's used here, it's in P-1 and is made of molecules, with 2 Cl6O3Si3 in a primitive cell.", "method": "Plane-wave PAW DFT in VASP 6.6.1, at 520 eV, without spin–orbit coupling. rev-vdW-DF2 relaxed the crystal, with its cell and in its starting symmetry unless a mode at Γ proved clearly unstable, and the free molecule. r²SCAN-D4, r²SCAN+rVV10 and, in all but the dearest crystals, PBE0-D4 are single points on those structures. The compound is taken to stay this crystal and to evaporate whole: melting, other crystal forms, the loss of a ligand and decomposition weren't calculated, so a value doesn't show that it can be sublimed. Each molecule is in a cube that keeps it over 9 Å from its images, with a dipole correction. The crystal's k-mesh is 3×2×2 for its energies, in a primitive cell of 6.3×8.6×11.1 Å. PBE0's exact exchange is cut off at 7 Å in both phases. No larger or smaller molecule was tried in the vapour. Every method shares rev-vdW-DF2's harmonic vibrations. The crystal has no thermal expansion or disorder, which overstates the entropy of sublimation and the pressure. The gas is ideal, with one conformer and any mirror image. Above its melting point the real pressure is the liquid's, which is lower. The vibrations come from finite differences, of 0.015 Å in the gas and 0.015 Å in the crystal, in a cell of 72 atoms at one k-point, with Phonopy and no dipole–dipole correction. Imaginary modes count as real, and none as under 8 cm⁻¹.", "known_errors": ["In a check against measurements, rev-vdW-DF2 met our marks for enthalpies and temperatures, but missed our mark for changes between like compounds. They're mostly halides, carbonyls, cyclopentadienyls and β-diketonates, with no amide or alkoxide. Some vibrations, single points and gases' shapes were redone after its first scores.", "On 69 measured crystals the enthalpy's mean error was 13% in rev-vdW-DF2, 13% in r²SCAN-D4, 19% in r²SCAN+rVV10 and 11% in PBE0-D4, with biases of +8%, +3%, +17% and +3%. Part of that is the measurements', as two of one compound differ by 13% on average, in the 39 that have several. In rev-vdW-DF2 the change between 92 like pairs was off by 14 kJ/mol (81% of its mean size), with the right sign in 40 of the 53 changes of 10 kJ/mol or more.", "On 29, the kelvins at which a measured pressure is reached were off by 8%, 12%, 8% and 12%, in that order of methods, and the pressures by a mean 1.0, 1.6, 1.0 and 1.7 powers of ten. For the 16 metal-organics, hypothetical packings included, log10 of the calculated pressure over the measured one averaged +1.2, +1.9, +0.1 and +2.4, and 9 M(acac)3's entropies of sublimation were 12 to 20% too high, which r²SCAN+rVV10's high enthalpies offset.", "Hypothetical packings were off by 24% in 25 enthalpies and 15% in 6 temperatures, in rev-vdW-DF2. The worst temperature, ZrBr4's, was off by -44%.", "A second DFT program, our DFT code, repeated 44 early crystals' static energies on the same structures. It differed by a mean 1.5% in r²SCAN+rVV10, but was always lower in rev-vdW-DF2: by 4 to 7% for compounds with carbon, and by up to 18% for halides.", "In small crystals, 680 eV (six tested) or finer grids (five) moved the static energies by 0.6% at most. Another 3 Å on the least vacuum and the mesh's least repeat (eleven) moved them by up to 0.3%, or 2% in SbI3. A larger cell for the vibrations moved six crystals' entropies by up to 1.6%, and their lowest optical modes by up to 7%, but in 39 whose first cell had forces of over 0.04 eV/Å it moved the entropy by up to 6%, and in 17 of those a low mode by 10 to 58%. ", "For a random 30 early molecules of over 35 atoms, a longer search of the gas's shapes, from another seed, gained at most 0.6 kJ/mol (0.3% of the static energy). "], "spin": {"net_unpaired_electrons": "0", "about": "No other spin of the crystal's own molecule was calculated."}, "sublimation": [{"change": "Si3O3Cl6, crystal → Si3O3Cl6, gas", "static_energy_kJ_per_mol": {"rev-vdW-DF2": 84.0, "r²SCAN-D4": 76.2, "r²SCAN+rVV10": 82.6, "PBE0-D4": 92.3, "range": "16.1 kJ/mol, 19% of their mean size"}, "enthalpy_at_298_K_kJ_per_mol": {"rev-vdW-DF2": 79.3, "r²SCAN-D4": 71.5, "r²SCAN+rVV10": 77.9, "PBE0-D4": 87.7, "range": "16.2 kJ/mol, 20% of their mean size"}, "entropy_at_298_K_and_1_bar_J_per_mol_K": 203, "zero_point_change_kJ_per_mol": -2.0}], "vapour_pressure_over_the_crystal": {"°C": [-25, 25, 75], "log10_Pa": {"rev-vdW-DF2": [-1.1, 1.7, 3.7], "r²SCAN-D4": [0.5, 3.1, 4.9], "r²SCAN+rVV10": [-0.8, 1.9, 3.9], "PBE0-D4": [-2.9, 0.2, 2.4], "range": [3.4, 2.9, 2.5]}, "K_at_which_it_is_133_Pa_(1_Torr)": {"rev-vdW-DF2": 308, "r²SCAN-D4": 277, "r²SCAN+rVV10": 302, "PBE0-D4": 340, "range": "63 K, 21% of their mean size"}}, "parts_of_the_first_static_energy_kJ_per_mol": {"parting_the_rigid_molecules_in_rev-vdW-DF2": 84.3, "their_relaxing_in_the_gas_in_rev-vdW-DF2": -0.3, "the_D4_term_of_r²SCAN-D4": 55.6, "the_D4_term_of_PBE0-D4": 107.9}, "in_rev-vdW-DF2": {"mean_bonds_Å": {"measured": {"Si–Cl": 1.999, "Si–O": 1.617}, "relaxed_crystal": {"Si–Cl": 2.025, "Si–O": 1.641}, "gas": {"Si–Cl": 2.025, "Si–O": 1.64}}, "crystal": {"density_g_per_cm3": 2.037, "short_contacts_between_molecules_Å": {"Cl···Cl": 3.51, "Si···O": 3.73, "Cl···Si": 4.14}, "lowest_optical_modes_at_Γ_cm-1": "30 35 36 42 45 46 47 52 52 54 61 61", "space_group": "P-1", "hall_symbol": "-P 1", "cell_Å_and_degrees": [6.349, 8.62, 11.102, 78.016, 78.046, 73.34], "fractional_sites": "Cl 0.3174 0.0019 0.3757; Cl 0.8629 0.8584 0.3066; Cl 0.2318 0.8160 0.9864; Cl 0.7837 0.6971 0.9195; Cl 0.2167 0.4434 0.3784; Cl 0.7640 0.2935 0.3339; Si 0.5625 0.8321 0.2912; Si 0.5193 0.7275 0.0580; Si 0.5117 0.4944 0.2994; O 0.5392 0.8551 0.1438; O 0.5397 0.6472 0.3564; O 0.5187 0.5508 0.1484"}, "gas": {"Si3O3Cl6": {"search": "The learned potential OrbMol-v2 relaxed 8 shaken starts, with any groups turned, and no other isomer tried. DFT relaxed the shape that it has in the crystal's start, and the potential's lowest. They ended within 0.3 kJ/mol.", "dipole_D": 0.0, "symmetry_within_0.3_Å": {"symmetry_number": 6}, "lowest_modes_cm-1": "21 21 21 96 125 125 135 163 163 173 173 273", "structure_Å": "Cl -2.184 -1.846 -1.713; Cl -2.252 1.463 -1.975; Cl 2.748 -1.678 -0.865; Cl 2.680 1.631 -1.127; Cl -0.462 -1.440 2.971; Cl -0.529 1.869 2.709; Si -1.328 -0.115 -1.104; Si 1.624 -0.014 -0.596; Si -0.297 0.129 1.700; O 0.262 -0.114 -1.503; O -1.437 0.012 0.527; O 1.174 0.101 0.976"}}}, "run_times": ["r²SCAN single point on a molecule, to choose its spin, in VASP (12 atoms): 37 s on 16 vCPUs (AMD EPYC).", "rev-vdW-DF2 relaxation of a crystal and its cell in VASP (24 atoms): 200 s on 16 vCPUs (AMD EPYC).", "rev-vdW-DF2 force constants of a crystal by finite differences in VASP (72 atoms): 5,456 s on 16 vCPUs (AMD EPYC).", "phonons and free energies from the force constants, in Phonopy (24 atoms): 4 s on 4 vCPUs (AMD EPYC).", "single points on a crystal, up to r²SCAN+rVV10, in VASP (24 atoms): 177 s on 16 vCPUs (Intel Xeon).", "single points on a crystal, up to PBE0, in VASP (24 atoms): 2,273 s on 16 vCPUs (AMD EPYC).", "rev-vdW-DF2 single point on a molecule in its crystal's shape, in VASP (12 atoms): 93 s on 16 vCPUs (AMD EPYC).", "a search of a molecule's shapes, with the learned potential OrbMol-v2 (12 atoms): 11 s on 8 vCPUs (AMD EPYC).", "rev-vdW-DF2 relaxation of a molecule in VASP, 2 runs (12 atoms): 143 to 150 s each on 16 vCPUs (AMD EPYC).", "rev-vdW-DF2 force constants of a molecule by finite differences in VASP (12 atoms): 594 s on 16 vCPUs (AMD EPYC).", "single points on a molecule, up to r²SCAN+rVV10, in VASP (12 atoms): 240 s on 16 vCPUs (AMD EPYC).", "single points on a molecule, up to PBE0, in VASP (12 atoms): 73 s on 16 vCPUs (AMD EPYC)."]}